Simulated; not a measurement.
{"formula": "Pd5InAs", "space_group": "P4/mmm", "property": "plasma frequency and Fermi velocity", "method": {"name": "r²SCAN", "program": "The DFT code and BoltzTraP2 26.3.1", "known_error": "In our tests on 28 metals, its plasma frequencies missed the measured ones by 13% in the median and were mostly too high, most of all in the magnets Fe and FeSn, at 1.7 and 2.6 times the measured."}, "notes": ["BoltzTraP2 interpolated the bands from 175 irreducible k-points. The sums over the Fermi surface are at 300 K, without spin–orbit coupling. The plasma frequency is Drude's, unscreened. All electrons are taken to have one mean free path λ, which isn't calculated. Correlations that make electrons heavier are left out."], "values": {"plasma_frequency_eV": 3.28, "rms_fermi_velocity_1e5_m_per_s": 6.7, "resistivity_times_mean_free_path_1e-16_ohm_m2": 32.9, "lowest_plasma_frequency_eV": 3.09, "highest_plasma_frequency_eV": 3.63, "resistivity_times_mean_free_path_along_best_axis_1e-16_ohm_m2": 25.6, "resistivity_times_mean_free_path_along_worst_axis_1e-16_ohm_m2": 38.3}, "structure": {"cell": {"a": 4.009, "c": 7.036}, "sites": [["Pd", "1a", 0, 0, 0], ["Pd", "4i", 0, 0.5, 0.2881], ["In", "1c", 0.5, 0.5, 0], ["As", "1b", 0, 0, 0.5]], "relaxed_in": "r²SCAN", "starting_structure": "a calculated one from the Materials Project"}, "ground_state": {"method": "r²SCAN", "program": "dft", "energy_above_hull_meV_per_atom": 0, "magnetic_order": "none"}, "notes_on_the_results": {"notes": ["The plasma frequency is 3.09 eV in the ab plane and 3.63 along c, with a root mean square of 3.28.", "The resistivity times λ is 38.3 × 10⁻¹⁶ Ω m² in the ab plane and 25.6 along c, with a harmonic mean of 32.9."]}, "run_times": {"this_property": ["r²SCAN single point with band energies, 2 runs (7 atoms, 384 k-points): 15 s (bands at 75 k-points) and 21 s (bands at 175 k-points) on 4 vCPUs (AMD EPYC).", "r²SCAN single point with band energies (7 atoms, 384 k-points, bands at 320 k-points): 5 s on 16 vCPUs (AMD EPYC).", "BoltzTraP2, band interpolation and Boltzmann transport, 2 runs (7 atoms, 6 bands): 9 s (75 irreducible k-points) and 9 s (175 irreducible k-points) on 4 vCPUs (AMD EPYC).", "Together these used 4.9 vCPU-minutes."]}}